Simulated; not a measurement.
{"formula": "Sr4BiI5", "space_group": "C2/m", "property": "point defect", "of": {"defect": "Fe on Sr's site", "site": ["Sr", "4i", 0.4955, 0, 0.7559]}, "method": {"name": "r²SCAN+rVV10 supercell at one k-point, searched from several starting structures in PBEsol, corrected for its size, and set against HSE06's band edges", "program": "VASP 6.6.1, with our DFT code for the band edges and the permittivity, and pydefect 0.10.1 for the correction", "known_error": "Twenty-nine levels of Ti to Cu, nearly all in tetrahedral semiconductors, were 0.2 eV from measured ones on average, but both in gaps of over 3.5 eV were 0.8 too high; formation energies were 0.5 eV off for Schottky and Frenkel pairs, nearly all in halides, and a like calculation of neutral oxygen vacancies was 0.8 eV off."}, "notes": ["Charges from +2 to −2 were calculated, in a supercell of 50 atoms whose images lie 12.5 Å apart. There, at one mean-value k-point, away from Γ, VASP relaxed 28 defect structures with PBEsol, and then, with r²SCAN+rVV10, the best at each charge that the defect held. A relaxation stops, often at its first step in the second functional, once it is predicted to gain under 4 meV more in the first or 8 meV in the second, and that gain is counted. One that runs out of steps may have up to 50 meV left. The size correction (after Kumagai and Oba) uses a static permittivity of 6.2 to 8.0 by axis. Of two sites it is on the one that is lowest at a charge of 0, by 0.23 eV in PBEsol. Its other charges were started only there, and on another site its levels may differ.", "Where Fe has a partly filled d or f shell, its levels are less sure, since r²SCAN misplaces such a shell.", "I₂ is taken as no richer than at 1000 K and 1 bar, and all else is at 0 K.", "An electron that might trap itself beside it wasn't sought. Only the nearest neighbours are listed, so longer bonds may be left out.", "The remaining notes are on the crystal's structure and ground state.", "Without spin–orbit coupling, the gap in r²SCAN+rVV10 of a compound of Pb, Bi or Po can be far wider than the real one, as it is in PbTe and Bi₂Te₃.", "With spin–orbit coupling a gap in r²SCAN+rVV10 is usually too narrow, so it needn't be nearer the real one than the gap without."], "caution": "Some of these results are doubtful; see the notes after them.", "values": {"host_band_gap_eV": 1.99, "stable_charges": [0, -1], "transition_levels": [{"charges": "0/-1", "above_valence_band_eV": 1.32, "below_conduction_band_eV": 0.67}], "formation_energy_with_fermi_level_at_valence_band_top_eV": {"0": 2.3, "-1": 3.61, "-2": 6.03}, "formation_energy_with_fermi_level_in_mid_gap_eV": 2.3, "growth_for_these_energies": {"favours_the_defect": "most", "chemical_potentials_from_elements_at_0_K_eV": {"Fe": 0.0, "Sr": -1.92}, "in_equilibrium_with": ["the phases into which the crystal would decompose, in its place", "elemental Fe", "solid SrI₂ from the Materials Project", "solid Sr₃BiI₃ from Alexandria", "solid SrBiI from Alexandria"]}, "unpaired_electrons": {"0": 4, "-1": 3}, "capture_of_a_carrier": {"charge_before": -1, "captures": "hole", "zero_phonon_line_eV": 1.32, "relaxation_energy_eV": 0.35, "mean_phonon_energy_meV": 16, "huang_rhys_factor": 21.9, "classical_barrier_to_nonradiative_capture_eV": 0.67, "emission_peak_if_radiative_eV": 0.97, "emission_width_at_300_K_eV": 0.32}}, "structure": {"cell": {"a": 20.584, "b": 4.78, "c": 9.294, "beta": 106.03}, "sites": [["Sr", "4i", 0.1651, 0, 0.1063], ["Sr", "4i", 0.4955, 0, 0.7559], ["Bi", "2a", 0, 0, 0], ["I", "2c", 0, 0, 0.5], ["I", "4i", 0.3322, 0, 0.1509], ["I", "4i", 0.3278, 0, 0.6485]], "relaxed_in": "r²SCAN+rVV10", "starting_structure": "a calculated one from the Open Quantum Materials Database"}, "ground_state": {"method": "r²SCAN+rVV10", "program": "our DFT code", "energy_above_hull_meV_per_atom": 7, "magnetic_order": "none"}, "repeats": [{"of": "the study of a defect", "report": ["With r²SCAN+rVV10, our DFT code recomputed the charge states that are stable or nearly so, on VASP's structures, with its own PAW files and elemental energies. The conditions of growth, the permittivity and HSE06's shift of the band edges weren't recomputed. Our DFT code's orbitals weren't examined, so VASP's runs decide which states count, and which of them move with a band edge. VASP's values are in brackets. Counting from the valence-band top, it has (0/−1) at 1.34 eV (1.32 eV). The defect's formation energy in mid-gap is 2.33 eV (2.30 eV), and its emission peaks at 1.00 eV (0.97 eV). The band is 0.32 eV wide (0.32 eV) at 300 K, but that keeps the phonons' energy from VASP's forces. The light is that of the transition that was picked from VASP's levels, and its relaxation is 0.34 eV (0.35 eV).", "VASP finds no donor level, and the states that our DFT code repeated give none."], "run_times": {"this_calculation": ["Our DFT code, r²SCAN+rVV10 single point, 3 runs (50 atoms, 1 k-point, spin-polarised): from 54 s to 97 s (charged cell) on 16 vCPUs (Intel Xeon), summing to 4.0 min.", "Our DFT code, r²SCAN+rVV10 single point (50 atoms, 1 k-point): 45 s on 4 vCPUs (Intel Xeon).", "pydefect, finite-size charge corrections, 2 runs: 2 s each on 4 vCPUs (Intel Xeon).", "Our DFT code, r²SCAN+rVV10 single point with band energies (10 atoms, 48 k-points, bands at 4 k-points): 32 s on 4 vCPUs (Intel Xeon).", "Our DFT code, r²SCAN+rVV10 single point with band energies (10 atoms, 48 k-points, bands at 26 k-points): 10 s on 16 vCPUs (Intel Xeon).", "Together these used 72 vCPU-minutes."]}}], "notes_on_the_results": {"notes": ["Aligned by the mean electrostatic potential, HSE06's valence-band top lies 0.19 eV below r²SCAN+rVV10's, and its conduction-band bottom 0.18 eV above r²SCAN+rVV10's, whose gap is 1.61 eV with the supercell's settings. These values leave out spin–orbit coupling, which narrows the ground state's gap by 0.28 eV. Unless it is said below, a deep level stays put while those edges move, so its depth changes by that edge's shift.", "At a charge of 0, with four unpaired electrons and 93% of the atoms' spin on one Fe, it has 2 Bi at 2.65 Å and 1 I at 2.67 Å, where Sr had 2 Bi at 3.28 Å and 4 I at 3.32 to 3.41 Å (of which 3 I are now 4.18 to 4.38 Å away), and lies 1.2 Å off the site. At a charge of −1, with three unpaired electrons and 98% of the atoms' spin on one Fe, it has 2 Bi at 2.67 to 2.70 Å and 1 I at 2.75 Å, where Sr had 2 Bi at 3.28 Å and 4 I at 3.32 to 3.41 Å (of which 3 I are now 4.40 to 4.60 Å away), and lies 1.5 Å off the site.", "These energies put the crystal 7 meV per atom above its competing phases of other formulas, which is within the functional's error, so it is taken as level with them, which narrows the chemical potentials' range or fixes them.", "At a charge of −1 the defect can capture a hole from the valence-band top, which frees 1.32 eV. The atoms then move, by 5.9 amu^½ Å in mass-weighted distance, and give 0.35 eV to phonons, so the emission peaks at 0.97 eV. Of that relaxation, 0.14 eV is the correction for the cell's size, mostly for the ions' polarisation beyond it. The motion and its forces are only those within the cell. By the forces that set off that motion, the phonons' mean energy is 16 meV, and so the Huang–Rhys factor is 22. That makes the band 0.18 eV wide at half its height in the cold, and 0.32 eV at 300 K. The two states' parabolas cross 0.67 eV up, which is the classical barrier to capture without light. Any error in HSE06's gap passes into these energies. Stiff modes rule the phonons' mean energy, so the Huang–Rhys factor is a lower bound. This isn't the light of a transition within Fe's own d or f shells, which wasn't calculated. In our tests in GaN, this method's emission peaks were 0.15 to 0.9 eV too low.", "With the Fermi level at the valence-band top, the formation energy is 5.11 eV at a charge of +2. By these runs that charge is never stable, and in a larger cell the defect may not keep it."]}, "run_times": {"this_property": ["Our DFT code, r²SCAN single point, 2 runs (10 atoms): 7 s (24 k-points) and 32 s (96 k-points) on 4 vCPUs.", "Our DFT code, r²SCAN single point with band energies (10 atoms, 24 k-points, bands at 74 k-points): 14 s on 16 vCPUs (Intel Xeon).", "Our DFT code, r²SCAN single point with band energies, 2 runs (10 atoms): 13 s (48 k-points, bands at 4 k-points) and 30 s (24 k-points, bands at 37 k-points) on 4 vCPUs (Intel Xeon).", "Our DFT code, HSE06 single point with band energies (10 atoms, 30 k-points, bands at 2 k-points): 2.5 min on 16 vCPUs (Intel Xeon).", "Our DFT code, r²SCAN DFPT Γ-point phonons, permittivity and Born charges with their ground state (10 atoms, 36 k-points, further k-points of its own for the field's response): 2.2 min on 16 vCPUs (Intel Xeon).", "pydefect, finite-size charge corrections, 29 runs: 2 to 3 s each on 4 vCPUs, summing to 64 s.", "Its runs, timed or not, include those on the perfect crystal, and any on an element, but not those behind its hull of competing phases."]}}